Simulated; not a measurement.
{"formula": "PbZrO3", "space_group": "Pbam", "property": "refractive index and optical absorption", "method": {"name": "r²SCAN by independent particles, moved to HSE06's gap, without excitons, local fields, phonons or spin–orbit coupling", "program": "dft", "known_error": "In our tests on 54 crystals with direct gaps over 1.2 eV, it missed the refractive index measured below the gap by 3% on average, while Abbe numbers were about a quarter too high, and absorption near the edge was often only half the measured."}, "notes": ["If p, d or f levels of Pb form a band edge, spin–orbit coupling mixes them, which can shrink the spread between polarisations.", "The onsets share the error of HSE06's gap. In our tests on 56 compounds of Tl, Pb or Bi, HSE06 without spin–orbit coupling missed the measured gap by 0.5 eV on average, and was usually too wide.", "The remaining notes are on the crystal's structure and ground state.", "The gap in r²SCAN is typically 20 to 30% too narrow, by our tests.", "With spin–orbit coupling a gap in r²SCAN is usually too narrow, so it needn't be nearer the real one than the gap without."], "caution": "Some of these results are doubtful; see the notes after them.", "structure": {"cell": {"a": 5.915, "b": 11.827, "c": 8.219}, "sites": [["Pb", "4g", 0.2032, 0.1298, 0], ["Pb", "4h", 0.1942, 0.1237, 0.5], ["Zr", "8i", 0.2398, 0.376, 0.2504], ["O", "4e", 0, 0, 0.2966], ["O", "4f", 0, 0.5, 0.2691], ["O", "4g", 0.1987, 0.9036, 0], ["O", "4h", 0.2235, 0.8446, 0.5], ["O", "8i", 0.0326, 0.2383, 0.2201]], "relaxed_in": "r²SCAN", "starting_structure": "a measured one from the Crystallography Open Database"}, "values": {"refractive_index_at_long_wavelengths": 2.32, "electronic_permittivity": 5.39, "refractive_index_at_589_nm": 2.41, "refractive_index_at_589_nm_by_polarisation": {"along a": 2.39, "along b": 2.42, "along c": 2.41}, "birefringence_at_long_wavelengths": 0.033, "birefringence_at_589_nm": 0.039, "abbe_number": 22, "onset_of_direct_absorption_at_1_per_μm_eV": 3.91, "onset_above_band_gap_eV": 0.06, "onset_of_direct_absorption_at_10_per_μm_eV": 4.67, "direct_absorption_at_589_nm_per_μm": 0, "efficiency_of_an_ideal_solar_cell_0.5_μm_thick_by_direct_absorption_percent": 0.1}, "measured": ["Measured: electronic permittivity 4.8.", "Measured: refractive index 2.16 (at 589 nm, least principal value).", "Measured: refractive index 2.2 (at 589 nm, greatest principal value).", "Measured: refractive index 2.18 (at 589 nm, middle principal value)."], "ground_state": {"method": "r²SCAN", "program": "dft", "energy_above_hull_meV_per_atom": 34, "magnetic_order": "none"}, "notes_on_the_results": {"notes": ["Every transition is moved up by 0.59 eV, which makes the least direct gap 3.85 eV, as in HSE06. That is also its band gap.", "The transition across r²SCAN's least direct gap, at Γ, is allowed: its Kane energy 2|p|²/m is 3.1 eV, as a mean over polarisations (0.00 along a, 0.00 along b and 9.2 along c).", "Some polarisation reaches 1 per μm at 3.85 eV, and at 4.15 eV all of them do, a spread of 0.29 eV. By axis, it is first reached at 4.15 eV along a, 4.14 eV along b and 3.85 eV along c.", "Up to 11 eV, the mean ε₂, smoothed, has a peak of 10 at 6.5 eV.", "Spin–orbit coupling, which is left out, narrows the least direct gap by 0.29 eV, and may move the onsets by as much.", "The remaining notes are on the crystal's structure and ground state.", "The ground state's band edges weren't searched for again with spin–orbit coupling, so its gap with that may be too wide."]}, "run_times": {"this_property": ["HSE06 single point with band energies (40 atoms, 18 k-points, bands at 1 k-point): 3.2 min on 32 vCPUs (AMD EPYC).", "r²SCAN single point with independent-particle optics, 2 runs (40 atoms, 36 k-points): 24 s (1 k-point for the optics, 103 empty bands) and 15 min (162 empty bands) on 16 vCPUs.", "Together these used 5.7 vCPU-hours."]}}